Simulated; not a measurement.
{"what": "Modifying a surface, as before an etch: added Cl, on bare NbN(100)", "coverage": "2 Cl atoms in the cell, which is 2.6 per nm², or 1/4 for each (1×1) cell of the unreconstructed face", "series": "The coverage changes, through 1, 2, 4, 6, 8, 12 and 16 in the cell.", "method": "Plane-wave PAW DFT in our DFT code, with a smooth cutoff centred on 570 eV, a shifted 4×4 mesh, a dipole correction, and Gaussian smearing of 0.2 eV, extrapolated to zero. Slabs and gases were relaxed in r²SCAN+rVV10. RPBE and rev-vdW-DF2 are single points on the r²SCAN+rVV10 structures and lattice, and of those only rev-vdW-DF2 has dispersion. The cell keeps the untreated lattice, so a modified layer can be strained. Energies have no zero-point, thermal or spin–orbit terms, and none is a barrier. Each slab's energy had a search for lower electronic states, spin-polarised ones included. Each gas is the lowest of a few shapes, in each functional's own lowest spin, which needn't be the measured ground state.", "starting_surface": "Nb₃₂N₃₂, over 77.5 Å². The slab was cut from the bulk crystal, with 4 atomic layers. The lowest 2 are held at the bulk's places.", "search": "Basin hopping with short anneals, on the learned potentials PET-MAD-XS and PET-MAD-S (1.6), which have no spin, tried 6,708 structures, with the added atoms on the surface, in its bonds and beneath it. The lowest structures with other added elements were also tried here, first on a learned potential. The surface's own atoms could move, but none was added or lost. A structure didn't count if a molecule had come off, if two like added atoms had bonded, if one lay among the held atoms, or if it stood over 6 Å above the starting top. DFT calculated 4 of them and relaxed 2, with PET-MAD-S choosing the optimiser's steps. DFT ranked them without spin, apart from the few that had a search for lower states. The lowest in this cell needn't be the real surface's form, nor one that it can reach.", "known_errors": "This surface's values haven't been checked against measurements. On elemental metals, r²SCAN+rVV10 overbound 14 measured adatoms by a mean 12% of their bonds (0.41 eV), and RPBE erred by 5%. Against nine measured enthalpies of reactions among main-group gases, the bare electronic energies were off by a mean 2% (0.16 eV) in r²SCAN+rVV10, 8% in RPBE, 5% in rev-vdW-DF2 and 2% in HSE06. Against four of tungsten's fluorides, which also lack spin–orbit coupling, r²SCAN+rVV10 overbound by a mean 7% (0.9 eV). Removal energies haven't been checked against measurements, and aren't etch rates. They can jump by several eV between coverages, with how well the hole heals. Of about 1,600 whose remaining atoms another calculation also reached, a fifth were over 10% lower with the rest in its lowest known form. RPBE's removal energies can be far below the others'. In one test each on Si, TiN and HfO₂, relaxing the slabs in RPBE at its own volume raised them by 1, 5 and 19% (up to 0.65 eV), which closed under a fifth of that difference. A second search, twice as hard and from another seed, ended over 0.05 eV a cell above or below the first in 3 of 78 plain overlayers, and in 33 of 76 rebuilt layers. Those 33 differed by a median 3% of the mean reaction energy (0.04 eV), and four by over 10%. On the same structures and one k-point, VASP differed from our DFT code by a mean 0.7% in both 173 reaction energies (0.01 eV) and 100 removal energies (0.03 eV).", "lowest_structure_in_r²SCAN+rVV10": "The added atoms lie on the surface, and break none of its back bonds.", "reaction_energies_eV (negative is downhill)": [{"reaction": "1/2 Cl₂(g) → Cl(surface)", "mean_from_the_starting_surface": {"r²SCAN+rVV10": -2.74, "RPBE": -2.14, "rev-vdW-DF2": -2.46}, "methods_on_its_sign": "they agree", "mean_from_1_to_2_in_the_cell": {"r²SCAN+rVV10": -2.67, "RPBE": -2.07, "rev-vdW-DF2": -2.4}}, {"reaction": "Cl(g) → Cl(surface)", "mean_from_the_starting_surface": {"r²SCAN+rVV10": -4.05, "RPBE": -3.43, "rev-vdW-DF2": -3.87}, "methods_on_its_sign": "they agree"}, {"reaction": "HCl(g) → Cl(surface) + 1/2 H₂(g)", "mean_from_the_starting_surface": {"r²SCAN+rVV10": -1.78, "RPBE": -1.23, "rev-vdW-DF2": -1.6}, "methods_on_its_sign": "they agree"}], "taking_off_an_atom": {"about": "The energy to take one atom of the surface into the gas, alone or with ligands from within 5 Å. PET-MAD-S ranked up to 12 unlike atoms that have enough within that reach, mostly with only their own and the nearest others, and DFT relaxed what the easiest of those left behind. That had no further search, so each value is an upper bound on its reaction's energy in this cell. A lone atom was taken from a modified site. Bonds and moves are net changes, since a like atom can drop into the hole. Only these products were tried.", "from_this_surface": [{"leaves_as": "NbCl(g)", "its_unpaired_electrons_in_r²SCAN+rVV10": 4, "energy_eV": {"r²SCAN+rVV10": 7.9, "RPBE": 6.72, "rev-vdW-DF2": 8.42}, "methods_on_the_sign": "they agree", "bonds_cut": {"Nb–N": 5}, "its_ligands": "It had 1 of its 1 ligand already.", "atoms_tried": 3, "largest_move_of_the_rest_Å": 0.21}], "from_the_starting_surface": [{"leaves_as": "Nb(g)", "its_unpaired_electrons_in_r²SCAN+rVV10": 5, "energy_eV": {"r²SCAN+rVV10": 8.64, "RPBE": 7.92, "rev-vdW-DF2": 9.38}, "methods_on_the_sign": "they agree", "bonds_cut": {"Nb–N": 5}, "atoms_tried": 1, "largest_move_of_the_rest_Å": 0.2}]}, "the_modified_layer": {"about": "All in r²SCAN+rVV10, as means over each group. For the surface's own atoms, two numbers are the values before and after the modification. Bonds are judged by distance. A back bond joins two of the starting surface's atoms, other than H and terminal groups, and counts as broken once it's 25% longer or another atom has gone into it. ICOHP (more negative for a stronger covalent bond, and not a bond energy) and the bond order ICOBI come from our DFT code's own, still provisional projection, and compare only between bonds of the same elements. Bader's charges are left out where their basins are in doubt. Löwdin's depend on the projection, and show only trends.", "added_atoms": [{"atoms": "2 Cl, bonded to 1 Nb", "height_over_those_Å": 2.4, "Bader_charge_e": -0.65, "Löwdin_charge_e": -0.4, "Cl–Nb": {"length_Å": 2.404, "ICOHP_eV": -4.33, "ICOBI": 0.7}}], "lowest_and_highest_added_atom_over_the_starting_top_Å": [2.28, 2.28], "mean_distance_to_the_nearest_like_added_atom_Å": {"Cl": 6.22}, "the_surface's_atoms": [{"atoms": "2 Nb, bonded to 1 Cl of the added atoms", "rise_Å": 0.18, "Bader_charge_e": [1.81, 2.01], "change_of_Löwdin_charge_e": 0.06, "back_bonds_an_atom": {"before": 5.0, "kept": 5.0}, "kept_back_bonds": {"to": "N", "length_Å": [2.19, 2.228], "ICOHP_eV": [-3.76, -3.36], "ICOBI": [0.57, 0.491]}}], "broken_back_bonds_in_the_cell": 0}, "levels_eV": {"work_function_before_and_after": {"r²SCAN+rVV10": [3.18, 5.22], "RPBE": [3.0, 5.02], "rev-vdW-DF2": [3.56, 5.41]}, "its_change": {"r²SCAN+rVV10": 2.04, "RPBE": 2.02, "rev-vdW-DF2": 1.85}}, "other_structures": {"others_that_r²SCAN+rVV10_relaxed_to_within_0.01_to_0.2_eV_a_cell": 1}, "structure": {"about": "Relaxed in r²SCAN+rVV10, in Cartesian Å, and without its 32 deepest atoms.", "cell": [[8.805, 0.0, 0.0], [0.0, 8.805, 0.0], [0.0, 0.0, 26.0]], "added": ["Cl 6.64 6.60 11.04", "Cl 2.24 2.20 11.04"], "others": ["N 2.18 4.44 8.72", "N 6.58 0.03 8.72", "N 4.39 6.58 8.69", "N 8.80 2.18 8.69", "N 4.43 2.18 8.68", "N 0.03 6.59 8.68", "N 6.59 4.38 8.65", "N 2.19 8.79 8.65", "Nb 2.24 2.27 8.64", "Nb 6.64 6.68 8.64", "Nb 4.37 4.38 8.46", "Nb 8.77 8.78 8.46", "Nb 8.77 4.36 8.45", "Nb 4.37 8.76 8.45", "Nb 2.21 6.57 8.45", "Nb 6.61 2.17 8.45", "Nb 8.72 2.35 6.48", "Nb 4.32 6.75 6.48", "Nb 2.34 4.29 6.48", "Nb 6.74 8.69 6.48", "Nb 4.29 2.34 6.47", "Nb 8.69 6.74 6.47", "Nb 6.75 4.32 6.46", "Nb 2.35 8.72 6.46", "N 2.10 2.10 6.41", "N 6.51 6.50 6.41", "N 2.11 6.51 6.40", "N 6.51 2.11 6.40", "N 4.54 4.54 6.40", "N 0.14 0.14 6.40", "N 0.15 4.55 6.39", "N 4.55 0.14 6.39"]}, "run_times": ["r²SCAN+rVV10 relaxation of the starting surface in our DFT code, with other functionals' single points (64 atoms): 2,398 s on 16 vCPUs (Intel Xeon).", "r²SCAN+rVV10 relaxations of a gas in our DFT code, with other functionals' single points, 6 runs (1 to 2 atoms): 29 to 2,708 s each on 8 vCPUs (AMD EPYC, AMD EPYC 9755).", "relaxations with the treatment undone, on the learned potential PET-MAD-S (1.6): 19 s on 32 vCPUs (Intel Xeon 6975P-C).", "r²SCAN+rVV10 relaxations of the surfaces that products leave behind, in our DFT code, with other functionals' single points, 2 runs (63 to 64 atoms): 1,122 to 1,259 s each on 32 vCPUs (Intel Xeon 6975P-C, Intel Xeon Platinum 8488C).", "basin hopping on the learned potentials PET-MAD-XS and PET-MAD-S (1.6), 2 runs (66 atoms): 535 to 764 s each on 16 vCPUs (Intel Xeon).", "r²SCAN+rVV10 relaxations of a coverage's candidates in our DFT code, with other functionals' single points (66 atoms): 1,730 s on 32 vCPUs (AMD EPYC 9755).", "relaxations with a learned potential, and not DFT, 2 runs (66 atoms): 1 s each on one shared H100.", "a look for atoms to remove, on the learned potential PET-MAD-S (1.6): 23 s on 32 vCPUs (AMD EPYC 9755)."]}